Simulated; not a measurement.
{"formula": "K3Cr11S18", "space_group": "C2/m", "property": "electric field gradients and quadrupole couplings", "method": {"name": "r²SCAN", "program": "dft", "known_error": "In our tests on 74 crystals, none a known magnet or with a U, 83 quadrupole couplings lay typically 10% from the measured ones, but small ones can be far off, and in four salts with nearly degenerate d orbitals Fe's Mössbauer splittings were mostly 1.6 to 3 times too large."}, "notes": ["The gradients are for atoms at rest. Vzz is the tensor's principal value of largest size. A coupling is the size of eQVzz/h, for the isotope's tabulated quadrupole moment Q (Stone, IAEA, INDC(NDS)-0833, 2021). A site's number counts its element's sites in the structure's order.", "The gradients are those of the magnetic state, whose order, uneven filling of the orbitals or slight distortion can give a site a gradient or an asymmetry that the structure's symmetry forbids. Where it makes a site's atoms differ, the largest is given. An NQR line leaves out the hyperfine field of that order, which would split it.", "The remaining notes are on the crystal's structure and ground state.", "r²SCAN can choose the wrong magnetic order, or give one to a crystal that really has none."], "caution": "Some of these results are doubtful; see the notes after them.", "values": {"sites": {"K1": {"Vzz_1e21_V_per_m2": 1.94, "asymmetry": 0.41, "Vzz_axis": "along b (towards a neighbouring K)", "isotope": "39K", "quadrupole_coupling_size_MHz": 2.83, "highest_NQR_line_MHz": 1.45}, "K2": {"Vzz_1e21_V_per_m2": -1.94, "asymmetry": 0.89, "Vzz_axis": "at 34° to its shortest bond (to S)", "isotope": "39K", "quadrupole_coupling_size_MHz": 2.83, "highest_NQR_line_MHz": 1.59}, "Cr1": {"Vzz_1e21_V_per_m2": 3.62, "asymmetry": 0.36, "isotope": "53Cr", "quadrupole_coupling_size_MHz": 13.1, "highest_NQR_line_MHz": 6.7}, "Cr2": {"Vzz_1e21_V_per_m2": -1.88, "asymmetry": 0.02, "isotope": "53Cr", "quadrupole_coupling_size_MHz": 6.8, "highest_NQR_line_MHz": 3.4}, "Cr3": {"Vzz_1e21_V_per_m2": -2.85, "asymmetry": 0.04, "isotope": "53Cr", "quadrupole_coupling_size_MHz": 10.3, "highest_NQR_line_MHz": 5.17}, "Cr4": {"Vzz_1e21_V_per_m2": -0.82, "asymmetry": 0.04, "isotope": "53Cr", "quadrupole_coupling_size_MHz": 2.96, "highest_NQR_line_MHz": 1.48}, "Cr5": {"Vzz_1e21_V_per_m2": -1.16, "asymmetry": 0.67, "isotope": "53Cr", "quadrupole_coupling_size_MHz": 4.22, "highest_NQR_line_MHz": 2.26}, "Cr6": {"Vzz_1e21_V_per_m2": 0.6, "asymmetry": 0.02, "isotope": "53Cr", "quadrupole_coupling_size_MHz": 2.16, "highest_NQR_line_MHz": 1.08}, "S1": {"Vzz_1e21_V_per_m2": 2.8, "asymmetry": 0.78, "isotope": "33S", "quadrupole_coupling_size_MHz": 4.7, "highest_NQR_line_MHz": 2.58}, "S2": {"Vzz_1e21_V_per_m2": -2.79, "asymmetry": 0.72, "isotope": "33S", "quadrupole_coupling_size_MHz": 4.68, "highest_NQR_line_MHz": 2.54}, "S3": {"Vzz_1e21_V_per_m2": -2.88, "asymmetry": 0.72, "isotope": "33S", "quadrupole_coupling_size_MHz": 4.83, "highest_NQR_line_MHz": 2.62}, "S4": {"Vzz_1e21_V_per_m2": -2.33, "asymmetry": 0.46, "isotope": "33S", "quadrupole_coupling_size_MHz": 3.91, "highest_NQR_line_MHz": 2.02}, "S5": {"Vzz_1e21_V_per_m2": 2.83, "asymmetry": 0.11, "isotope": "33S", "quadrupole_coupling_size_MHz": 4.75, "highest_NQR_line_MHz": 2.38}, "S6": {"Vzz_1e21_V_per_m2": 1.74, "asymmetry": 0.62, "isotope": "33S", "quadrupole_coupling_size_MHz": 2.92, "highest_NQR_line_MHz": 1.55}, "S7": {"Vzz_1e21_V_per_m2": -2.96, "asymmetry": 0.65, "isotope": "33S", "quadrupole_coupling_size_MHz": 4.96, "highest_NQR_line_MHz": 2.65}, "S8": {"Vzz_1e21_V_per_m2": -2.5, "asymmetry": 0.46, "isotope": "33S", "quadrupole_coupling_size_MHz": 4.2, "highest_NQR_line_MHz": 2.17}, "S9": {"Vzz_1e21_V_per_m2": -2.92, "asymmetry": 0.36, "isotope": "33S", "quadrupole_coupling_size_MHz": 4.9, "highest_NQR_line_MHz": 2.5}}}, "structure": {"cell": {"a": 21.28, "b": 3.508, "c": 16.439, "beta": 99.82}, "sites": [["K", "2a", 0, 0, 0], ["K", "4i", 0.3046, 0, 0.4074], ["Cr", "2d", 0, 0.5, 0.5], ["Cr", "4i", 0.0308, 0, 0.7527], ["Cr", "4i", 0.0899, 0, 0.3663], ["Cr", "4i", 0.2079, 0, 0.0713], ["Cr", "4i", 0.3328, 0, 0.1792], ["Cr", "4i", 0.3488, 0, 0.7761], ["S", "4i", 0.076, 0, 0.2178], ["S", "4i", 0.0787, 0, 0.5075], ["S", "4i", 0.1357, 0, 0.7266], ["S", "4i", 0.2064, 0, 0.9241], ["S", "4i", 0.2267, 0, 0.2183], ["S", "4i", 0.3327, 0, 0.6239], ["S", "4i", 0.3657, 0, 0.9259], ["S", "4i", 0.4379, 0, 0.1512], ["S", "4i", 0.4955, 0, 0.6469]], "relaxed_in": "r²SCAN", "starting_structure": "a calculated one from the Materials Project"}, "ground_state": {"method": "r²SCAN", "program": "dft", "energy_above_hull_meV_per_atom": 0, "magnetic_order": "antiferromagnetic"}, "notes_on_the_results": {"notes": ["Where the asymmetry is near 1, Vzz's sign and axis say little.", "The remaining notes are on the crystal's structure and ground state.", "Without a U, the gap in r²SCAN of a compound with moments on an open d shell can be several times too narrow."]}, "run_times": {"this_property": ["r²SCAN single point with electric field gradients (64 atoms, 48 k-points, spin-polarised): 5.0 min on 16 vCPUs (AMD EPYC)."]}}